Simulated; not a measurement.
{"material": "amorphous SiO₂/largely crystalline HfO₂ with an oxide layer of 75% Sc and 25% Ba", "family": "dipole layers between amorphous silica and largely crystalline hafnia", "design": {"dopant": "Ba", "codopant": "Sc", "share": 75}, "added_cations_1e14_per_cm2": {"Ba": 1.81, "Sc": 5.44}, "method": "Learned potentials made this structure. NEP89 quenched the two films, and PET-MAD relaxed them, and then, with every mass set to 25 u, melted the middle of the stack at 5000 K, held it at 3200 K for 4.5 ps, cooled it to 1400 K in 9 ps and then to 100 K, and relaxed it. r²SCAN at 500 eV (PAW, Γ point, dipole correction) then relaxed it for up to 12 steps, towards 0.12 eV/Å. Atoms tagged 0 stayed where the potentials put them, and those tagged 2 moved as one body. The undoped stacks' and crystalline oxides' values were calculated beforehand in the DFT code, with the same PAW files. A threshold shift is the vacuum step of a blank, which is the same stack with a layer of HfO₂, less this stack's.", "check_against_measurements": "This method missed its check: for six elements, differences between mean shifts were 0.32 V off, where 0.25 was allowed and predicting no change gives 0.44. That supports a large change's direction, and not its size. The other quantities are unchecked. No measured shift was compared for Ba. Measured with Sc alone, in other stacks: −0.05 V for a whole film of its oxide, with fixed charge taken out (Adachi et al., ECS Transactions 11(4), 157, 2007).", "limits": "There is no silicon channel, gate metal or fixed charge, and the layer was put at the interface by hand. The potentials have no explicit long-range electrostatics. PET-MAD's energies favour large dipoles more than r²SCAN's do, so it probably exaggerates differences between layers. The slab's free faces can set its gap. The melt's height is fixed by an assumed volume for each oxide, which the added thickness mostly repeats.", "note": "This is one small glass. Its step scatters from glass to glass by 0.6 to 1.2 V, depending on the layer, so only the mean of many is a prediction. A state's shares are as the DFT code divides it among the atoms, and another division would give other shares.", "zero_of_the_shifts": "The blank only adds HfO₂ to HfO₂, which should shift nothing, yet its vacuum step lies 0.26 ± 0.05 V from that of the stack with no layer, for an unknown cause. So the zero of these shifts is unsure by about that much, and those from the blank were mostly more negative than the measured ones.", "threshold_shift_of_all_cells_V": {"mean": -0.555, "standard_error": 0.081, "cells": 128, "mean_from_the_stack_with_no_layer": -0.291}, "r2SCAN": {"vacuum_step_hafnia_less_silica_eV": -0.602, "slab_gap_eV": 4.455, "highest_filled_state_shares": {"Si": 0.0, "O": 0.95, "Hf": 0.04, "Sc": 0.01, "Ba": 0.0}, "lowest_empty_state_shares": {"Si": 0.0, "O": 0.39, "Hf": 0.59, "Sc": 0.02, "Ba": 0.0}, "threshold_shift_V": -0.926, "largest_force_left_eV_per_angstrom": 0.332, "dopants": {"Ba": {"effective_coordination_number": 5.67, "oxygen_bond_angstrom": 2.754, "share_of_its_oxygens_on_Si": 0.67, "share_of_its_oxygens_on_Hf": 0.5}, "Sc": {"effective_coordination_number": 4.76, "oxygen_bond_angstrom": 2.047, "share_of_its_oxygens_on_Si": 0.33, "share_of_its_oxygens_on_Hf": 0.62}}, "Si_O_Si_bridges": 42, "oxygens_on_one_Si": 12, "O_O_bonds": 0}, "structure_from_the_learned_potentials": {"cell_angstrom": [10.5, 10.5, 29.0], "elements": "Si O O O O O O O O O Si O Si O O Si Si Si O O O O Si O O O O O Si O O Si O O O Si Si O O O O O O O O Si O Si O O Si Si Si O Si Si Si Si O O Si O O Si O O O Si O O Si O O O Hf Hf Hf O O Hf Hf O O O O Hf O O O Hf O O Hf O O O Hf O O Hf Hf Hf O Hf O O O O Hf O Hf O O O Hf Hf O O O O Hf O Hf O Hf O O O O Hf O O O O O O O Hf O O O O Hf Hf O O O O O Sc Sc O Ba Sc O Ba Sc O O O Sc O Sc", "tags": "1011111110001011000010010010010011111100010010001011111110001100110001112112111111112222111212121212212112212222211121222121221212221121112112221111111111111111111", "positions_angstrom": [[7.349, 4.459, 12.585], [1.604, 3.578, 8.775], [8.982, 1.539, 9.902], [2.053, 2.748, 11.231], [8.55, 5.543, 12.401], [8.099, 9.635, 9.919], [7.546, 0.101, 12.388], [6.076, 5.326, 12.093], [5.616, 9.587, 10.804], [5.848, 6.997, 9.137], [1.526, 3.075, 7.241], [8.261, 9.441, 5.51], [9.136, 2.448, 11.231], [1.726, 1.472, 7.176], [10.136, 7.255, 11.812], [1.176, 6.895, 11.39], [8.939, 3.014, 6.156], [4.393, 4.19, 7.183], [9.164, 0.213, 7.633], [5.529, 4.785, 6.125], [4.177, 1.291, 10.357], [5.599, 0.946, 6.339], [9.341, 0.075, 6.016], [3.811, 1.742, 12.919], [7.541, 5.536, 7.695], [2.897, 3.779, 6.578], [3.484, 6.111, 19.743], [0.413, 10.182, 5.754], [8.28, 0.438, 8.954], [2.018, 7.269, 12.685], [4.138, 5.215, 8.416], [7.196, 8.347, 6.142], [1.418, 5.314, 10.954], [7.549, 8.023, 11.897], [1.222, 7.744, 10.01], [4.247, 1.746, 14.529], [2.238, 8.63, 9.166], [9.823, 1.804, 12.538], [1.435, 9.415, 7.994], [3.192, 10.084, 6.106], [8.231, 4.339, 5.453], [10.137, 3.613, 10.673], [5.116, 2.912, 7.879], [6.744, 0.899, 8.669], [8.383, 6.616, 9.88], [7.1, 5.345, 6.135], [7.702, 2.66, 7.18], [7.386, 6.855, 8.638], [2.991, 9.553, 10.298], [7.171, 6.848, 5.455], [1.19, 3.821, 10.33], [4.326, 6.561, 9.22], [3.635, 2.356, 11.423], [7.726, 3.182, 11.657], [4.434, 10.265, 9.948], [8.613, 6.884, 11.465], [7.196, 9.512, 11.293], [1.708, 10.411, 6.737], [7.702, 8.119, 7.672], [9.097, 1.572, 5.365], [4.501, 5.117, 11.778], [3.661, 5.095, 13.123], [4.488, 10.1, 8.335], [6.295, 1.896, 7.477], [3.354, 7.645, 8.533], [5.802, 1.603, 14.831], [5.653, 8.899, 6.16], [4.717, 10.113, 6.726], [10.487, 3.394, 6.667], [4.456, 3.678, 11.054], [1.552, 7.22, 16.227], [4.012, 6.303, 10.779], [4.525, 5.966, 23.635], [0.883, 6.001, 19.963], [2.408, 7.775, 19.407], [5.964, 9.469, 22.108], [7.256, 5.045, 15.88], [9.079, 4.568, 16.61], [0.314, 0.929, 18.028], [7.08, 0.491, 19.614], [7.566, 7.655, 19.473], [3.119, 9.671, 18.94], [2.438, 5.96, 15.713], [6.142, 5.976, 19.952], [2.083, 5.968, 23.584], [0.713, 2.468, 22.103], [9.776, 9.467, 23.635], [4.849, 0.718, 21.817], [0.837, 2.785, 15.759], [2.539, 3.043, 16.769], [8.058, 0.578, 17.903], [10.098, 7.718, 21.82], [1.828, 0.717, 19.371], [4.85, 7.716, 21.822], [8.645, 5.926, 19.341], [10.099, 4.218, 21.819], [9.773, 2.555, 17.071], [2.083, 2.468, 23.576], [10.067, 9.629, 14.277], [8.629, 4.216, 23.212], [5.966, 2.467, 22.113], [4.905, 5.965, 18.203], [9.776, 5.967, 23.635], [3.538, 9.796, 16.9], [8.519, 9.461, 19.909], [4.849, 4.216, 21.821], [2.125, 0.715, 21.621], [5.353, 5.99, 15.97], [0.714, 5.968, 22.109], [2.083, 9.471, 23.582], [3.377, 4.215, 23.209], [7.334, 2.47, 23.591], [7.377, 4.213, 21.628], [7.703, 6.898, 15.276], [7.454, 4.142, 19.473], [6.144, 8.148, 15.955], [7.377, 0.723, 21.628], [8.666, 1.733, 15.592], [7.376, 7.717, 21.627], [4.524, 9.466, 23.632], [3.377, 0.716, 23.207], [8.926, 3.058, 18.866], [5.963, 5.966, 22.111], [1.428, 2.569, 20.018], [3.378, 7.716, 23.21], [7.334, 9.471, 23.582], [6.01, 9.404, 19.981], [2.127, 4.219, 21.622], [0.821, 9.432, 19.889], [8.628, 7.717, 23.211], [9.777, 2.466, 23.632], [10.098, 0.717, 21.817], [5.505, 9.931, 16.938], [0.105, 6.806, 15.606], [4.524, 2.465, 23.635], [6.328, 2.399, 19.953], [3.403, 0.508, 15.187], [2.143, 4.475, 19.549], [7.334, 5.968, 23.584], [0.954, 4.173, 17.906], [6.45, 7.412, 17.85], [2.126, 7.717, 21.626], [0.714, 9.468, 22.107], [8.629, 0.717, 23.211], [4.586, 8.271, 14.769], [3.601, 4.239, 18.073], [9.133, 8.061, 17.617], [1.241, 7.196, 17.839], [6.468, 4.476, 17.735], [9.218, 8.267, 15.447], [9.734, 9.744, 18.456], [3.813, 7.667, 17.703], [1.983, 9.744, 13.337], [8.854, 0.58, 13.807], [3.69, 3.135, 15.191], [0.672, 4.663, 13.905], [6.952, 0.723, 16.156], [2.022, 8.736, 15.903], [2.958, 1.309, 17.698], [7.54, 9.534, 15.303], [3.95, 6.397, 14.565], [7.237, 4.107, 14.15], [10.123, 5.856, 18.001]]}, "structure_after_r2SCAN": {"cell_angstrom": [10.5, 10.5, 29.0], "elements": "Si O O O O O O O O O Si O Si O O Si Si Si O O O O Si O O O O O Si O O Si O O O Si Si O O O O O O O O Si O Si O O Si Si Si O Si Si Si Si O O Si O O Si O O O Si O O Si O O O Hf Hf Hf O O Hf Hf O O O O Hf O O O Hf O O Hf O O O Hf O O Hf Hf Hf O Hf O O O O Hf O Hf O O O Hf Hf O O O O Hf O Hf O Hf O O O O Hf O O O O O O O Hf O O O O Hf Hf O O O O O Sc Sc O Ba Sc O Ba Sc O O O Sc O Sc", "tags": "1011111110001011000010010010010011111100010010001011111110001100110001112112111111112222111212121212212112212222211121222121221212221121112112221111111111111111111", "positions_angstrom": [[7.137, 4.477, 12.279], [1.604, 3.578, 8.775], [9.051, 1.522, 9.851], [1.854, 2.575, 11.125], [8.37, 5.562, 12.352], [8.089, 9.646, 9.927], [7.268, 0.241, 12.263], [6.056, 5.31, 11.43], [5.552, 9.484, 10.725], [5.848, 6.997, 9.137], [1.526, 3.075, 7.241], [8.261, 9.441, 5.51], [9.079, 2.49, 11.135], [1.726, 1.472, 7.176], [10.12, 7.177, 11.813], [1.157, 6.832, 11.348], [8.939, 3.014, 6.156], [4.393, 4.19, 7.183], [9.164, 0.213, 7.633], [5.529, 4.785, 6.125], [4.155, 1.28, 10.372], [5.599, 0.946, 6.339], [9.341, 0.075, 6.016], [3.566, 1.723, 12.864], [7.541, 5.536, 7.695], [2.897, 3.779, 6.578], [2.489, 6.047, 19.471], [0.413, 10.182, 5.754], [8.28, 0.438, 8.954], [1.994, 7.337, 12.609], [4.138, 5.215, 8.416], [7.196, 8.347, 6.142], [1.422, 5.245, 11.004], [7.576, 8.102, 11.925], [1.204, 7.661, 9.953], [3.484, 1.954, 14.491], [2.217, 8.592, 9.14], [9.659, 1.887, 12.512], [1.435, 9.415, 7.994], [3.192, 10.084, 6.106], [8.231, 4.339, 5.453], [10.052, 3.687, 10.604], [5.116, 2.912, 7.879], [6.744, 0.899, 8.669], [8.394, 6.668, 9.869], [7.1, 5.345, 6.135], [7.702, 2.66, 7.18], [7.386, 6.855, 8.638], [2.93, 9.535, 10.271], [7.171, 6.848, 5.455], [1.129, 3.79, 10.315], [4.312, 6.596, 9.161], [3.45, 2.323, 11.374], [7.643, 3.194, 11.432], [4.374, 10.251, 9.942], [8.572, 6.911, 11.455], [7.11, 9.539, 11.248], [1.708, 10.411, 6.737], [7.702, 8.119, 7.672], [9.097, 1.572, 5.365], [4.45, 5.201, 11.642], [3.997, 5.32, 13.141], [4.488, 10.1, 8.335], [6.295, 1.896, 7.477], [3.348, 7.668, 8.444], [4.916, 2.171, 15.187], [5.653, 8.899, 6.16], [4.717, 10.113, 6.726], [10.487, 3.394, 6.667], [4.118, 3.732, 11.052], [0.689, 7.246, 15.948], [3.857, 6.387, 10.69], [3.492, 5.924, 23.356], [-0.13, 5.946, 19.67], [1.446, 7.728, 19.144], [4.93, 9.427, 21.83], [6.285, 4.98, 15.538], [8.113, 4.584, 16.341], [-0.615, 0.911, 17.798], [6.021, 0.446, 19.294], [6.584, 7.623, 19.29], [2.184, 9.611, 18.742], [1.625, 6.052, 15.378], [5.143, 5.916, 19.696], [1.05, 5.926, 23.305], [-0.32, 2.426, 21.824], [8.742, 9.426, 23.356], [3.816, 0.677, 21.538], [-0.121, 2.577, 15.57], [1.58, 2.915, 16.554], [7.206, 0.735, 17.692], [9.065, 7.676, 21.542], [0.886, 0.658, 19.133], [3.817, 7.675, 21.543], [7.664, 5.94, 19.055], [9.066, 4.177, 21.54], [8.833, 2.551, 16.949], [1.05, 2.426, 23.298], [9.401, 9.692, 14.189], [7.596, 4.174, 22.933], [4.933, 2.426, 21.834], [3.935, 5.913, 17.916], [8.742, 5.925, 23.356], [2.771, 9.747, 16.722], [7.493, 9.447, 19.578], [3.816, 4.174, 21.542], [1.092, 0.673, 21.342], [4.483, 6.092, 15.77], [-0.319, 5.927, 21.83], [1.05, 9.429, 23.303], [2.344, 4.173, 22.93], [6.301, 2.428, 23.312], [6.344, 4.171, 21.349], [6.819, 6.855, 15.045], [6.454, 4.136, 19.209], [5.379, 8.167, 15.855], [6.344, 0.681, 21.349], [7.784, 1.8, 15.382], [6.343, 7.675, 21.348], [3.491, 9.425, 23.354], [2.344, 0.674, 22.928], [8.024, 3.16, 18.699], [4.93, 5.924, 21.832], [0.459, 2.528, 19.727], [2.345, 7.674, 22.932], [6.301, 9.429, 23.303], [4.998, 9.346, 19.745], [1.094, 4.177, 21.344], [-0.179, 9.386, 19.602], [7.595, 7.675, 22.932], [8.744, 2.424, 23.353], [9.065, 0.675, 21.538], [4.762, 10.004, 16.938], [-0.734, 6.826, 15.27], [3.491, 2.423, 23.356], [5.337, 2.366, 19.665], [2.713, 0.631, 15.066], [1.143, 4.44, 19.264], [6.301, 5.927, 23.305], [-0.006, 4.105, 17.574], [5.514, 7.401, 17.684], [1.093, 7.675, 21.348], [-0.319, 9.426, 21.828], [7.596, 0.675, 22.933], [3.721, 8.531, 14.865], [2.622, 4.191, 17.786], [8.274, 8.076, 17.242], [0.342, 7.114, 17.546], [5.531, 4.472, 17.449], [8.356, 8.254, 15.127], [8.771, 9.752, 18.168], [2.905, 7.658, 17.514], [1.315, 9.876, 13.248], [8.442, 0.794, 13.746], [2.502, 3.229, 14.822], [-0.123, 4.527, 13.918], [6.122, 0.771, 15.957], [1.174, 8.778, 15.712], [2.07, 1.239, 17.521], [6.709, 9.554, 15.113], [3.142, 6.667, 14.276], [6.71, 4.116, 13.768], [9.131, 5.874, 17.703]]}, "run_times": ["melt and quench of 2 cells with the learned potential PET-MAD, 64 runs (163 atoms): 2,089 to 5,390 s each on 4 vCPUs (AMD EPYC, Intel Xeon).", "r²SCAN relaxation, 128 runs (163 atoms): 116 to 1,160 s each on 16 vCPUs (AMD EPYC, Intel Xeon).", "HSE06 single point, 4 runs (163 atoms): 442 to 1,558 s each on 16 vCPUs (AMD EPYC, Intel Xeon)."]}